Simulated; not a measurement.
{"formula": "SrCrIrO6", "space_group": "P312", "property": "band gap", "method": {"name": "HSE06, without phonons or spin–orbit coupling", "program": "dft", "known_error": "In our tests on 44 magnetic insulators of 3d metals, HSE06 missed the measured gap, mostly an edge of absorption, by 0.7 eV on average, and was usually too wide."}, "notes": ["Whether the gap is direct is judged in the zone of the magnetic cell, which is 4 times as large as the crystal's primitive cell and folds its bands.", "Spin–orbit coupling, which is left out, may change this gap.", "The remaining notes are on the crystal's structure and ground state.", "The magnetic orders were compared without spin–orbit coupling, which is strong on Ir, and can change which is lowest.", "r²SCAN can choose the wrong magnetic order, or give one to a crystal that really has none."], "caution": "Some of these results are doubtful; see the notes after them.", "values": {"band_gap_eV": 1.71, "gap_type": "indirect", "least_direct_gap_eV": 1.74, "band_gap_with_spin_orbit_eV": null}, "structure": {"cell": {"a": 5.106, "c": 5.336}, "sites": [["Sr", "1a", 0, 0, 0], ["Cr", "1d", "1/3", "2/3", 0.5], ["Ir", "1f", "2/3", "1/3", 0.5], ["O", "6l", 0.3767, -0.005, 0.6964]], "relaxed_in": "r²SCAN", "starting_structure": "a calculated one from the Alexandria database"}, "ground_state": {"method": "r²SCAN", "program": "dft", "energy_above_hull_meV_per_atom": 193, "band_gap_eV": 0.27, "band_gap_with_spin_orbit_eV": 0.24, "magnetic_order": "antiferromagnetic"}, "notes_on_the_results": {"notes": ["HSE06 can hold up moments and open a false gap in a compound of a 4d or 5d metal that is really a metal, as many ruthenates and molybdates are.", "HSE06 with spin–orbit coupling isn't set up here for magnets. The change that the coupling makes in r²SCAN would leave a gap of 1.68 eV, but what it does to this partly filled shell there needn't hold in HSE06.", "The remaining notes are on the crystal's structure and ground state.", "In its magnetic order, a distortion strains the crystal by up to 1.3% and shifts atoms by up to 0.05 Å, which is averaged out in the structure that is given.", "The ground state's band edges weren't searched for again with spin–orbit coupling, so its gap with that may be too wide."]}, "run_times": {"this_property": ["HSE06 single point with band energies (36 atoms, 15 k-points, bands at 6 k-points, spin-polarised): 2.3 min on 16 vCPUs (AMD EPYC)."]}}